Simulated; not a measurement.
{"formula": "Rh6PdPt", "space_group": "C2/m", "property": "Bader charges", "method": {"name": "r²SCAN, with Bader's analysis of the density", "program": "our DFT code", "known_error": "In our tests on over 100 crystals, our DFT code's and VASP's mean charges of an element differed by 0.01 e in the median, and by about 0.3 e at most, in perchlorates, where our DFT code's match a calculation with all the electrons."}, "notes": ["A Bader charge is not an oxidation state: in a salt it's usually smaller, and in an alloy it also counts how the atoms share the space.", "Our own script averages the atoms' charges, and gives any maximum of the density on a bond between two like atoms of a non-metal or metalloid to those atoms.", "Electrons between the atoms, as in an electride, count as an atom's unless the density has a maximum there.", "The values leave out spin–orbit coupling."], "values": {"mean_charges_e": {"Rh": 0.06, "Pd": -0.08, "Pt": -0.29}, "mean_basin_volumes_Å3": {"Rh": 13.8, "Pd": 13.9, "Pt": 15.6}}, "structure": {"cell": {"a": 8.572, "b": 3.826, "c": 7.66, "beta": 116.55}, "sites": [["Rh", "4i", 0.2491, 0, 0.3742], ["Rh", "4i", 0.2504, 0, 0.8757], ["Rh", "4i", 0.499, 0, 0.2517], ["Pd", "2a", 0, 0, 0], ["Pt", "2c", 0, 0, 0.5]], "relaxed_in": "r²SCAN", "starting_structure": "a calculated one from the Alexandria database"}, "ground_state": {"method": "r²SCAN", "program": "our DFT code", "energy_above_hull_meV_per_atom": 39, "magnetic_order": "none"}, "run_times": {"this_property": ["Our DFT code, r²SCAN single point with Bader charges (8 atoms, 810 k-points): 14 s on 16 vCPUs (AMD EPYC)."]}}